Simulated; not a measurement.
{"formula": "Co3Ni4Ir2", "space_group": "C2/m", "property": "orbital make-up of the electronic states", "method": {"name": "r²SCAN, with Löwdin's projections of the states", "program": "our DFT code", "known_error": "In our tests on 61 crystals, our DFT code and VASP agreed within 0.05 eV on a centre and 1 point on a share nine times in ten, but another choice of orbitals often changes a share by 10 to 60% of itself, and typically moves a centre by 0.1 eV, or by 0.3 for an early metal's d and 0.7 for a metal's p."}, "notes": ["Our DFT code projects the states on free atoms' orbitals, made orthogonal by Löwdin's method, and our own script averages over energy, so counts and shares are approximate.", "A shell's centre is the mean energy of the middle 80% of its filled states, over all its element's atoms, and its marks are the means around their 10% and 90% points. Its count includes its share of the bonds, so a formally empty shell has one too.", "Energies are from the Fermi level, and states are counted down to −12 eV. A shell may have gaps between its marks, so its centre is a mean and needn't be a level. Weight in a distant band can pull a mark far out, and the centre too.", "Densities of states are of both spins, and are converged to about 5%, except beside narrow peaks and in dips. Those at the Fermi level are averaged over about 0.1 eV, so beside a steep edge they take in its tail.", "The rest of the states lies in shells that aren't named, such as most elements' outer s, or in no orbital, as between the atoms. Most metals' empty p shells aren't projected on, so their neighbours' counts and shares take in part of that weight.", "These states are calculated without spin–orbit coupling, which would split Ir 5d.", "The remaining notes are on the crystal's structure and ground state.", "r²SCAN puts the magnetic metals Cr, Fe and Co too low in energy beside many of their compounds, so one that has been made can seem unstable, most of all where that element is among its competing phases.", "The magnetic orders were compared without spin–orbit coupling, which is strong on Ir, and can change which is lowest.", "r²SCAN can give a metal moments that are too large, or that the real one lacks, and can choose the wrong order."], "values": {"filled_shells": {"Co 3d": {"electrons_per_atom": 7.7, "centre_eV": -2.93, "lower_mark_eV": -5.2, "upper_mark_eV": -0.7}, "Ni 3d": {"electrons_per_atom": 8.8, "centre_eV": -2.36, "lower_mark_eV": -4.6, "upper_mark_eV": -0.8}, "Ir 5d": {"electrons_per_atom": 8.1, "centre_eV": -3.59, "lower_mark_eV": -5.8, "upper_mark_eV": -0.8}}, "states_at_the_fermi_level_per_eV_per_atom": 0.76, "mean_states_per_eV_per_atom_in_ranges_from_the_fermi_level": {"−1.5 to 0 eV": 1.38, "−0.3 to 0 eV": 0.87, "0 to 0.3 eV": 0.74, "0 to 1.5 eV": 0.94}, "shares_at_the_fermi_level_percent": {"Co 3d": 38, "Ni 3d": 37, "Ir 5d": 16, "the rest": 9}, "states_at_the_fermi_level_per_eV_per_atom_of_its_element": {"Co 3d": 0.86, "Ni 3d": 0.63, "Ir 5d": 0.56}}, "structure": {"cell": {"a": 8.104, "b": 3.622, "c": 7.612, "beta": 110.31}, "sites": [["Co", "2a", 0, 0, 0], ["Co", "4i", 0.34, 0, 0.4471], ["Ni", "4i", -0.0004, 0, 0.6664], ["Ni", "4i", 0.3328, 0, 0.1112], ["Ir", "4i", 0.3299, 0, 0.7721]], "relaxed_in": "r²SCAN", "starting_structure": "a calculated one from the Alexandria database"}, "ground_state": {"method": "r²SCAN", "program": "our DFT code", "energy_above_hull_meV_per_atom": 28, "magnetic_order": "ferromagnetic"}, "notes_on_the_results": {"notes": ["Within 1.5 eV of the Fermi level the density of states, per eV and atom and averaged over about 0.1 eV, is highest (1.86) at −0.95 eV. Within 1.5 eV of the Fermi level it is lowest (0.39) at the upper end of that range."]}, "run_times": {"this_property": ["Our DFT code, r²SCAN single point with density of states (9 atoms, 11×11×11 k-mesh, 21×21×21 k-mesh for the density of states, spin-polarised): 7.3 min on 16 vCPUs (Intel Xeon)."]}}